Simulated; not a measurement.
{"formula": "HfNb2Sb", "space_group": "Cmcm", "property": "Mössbauer parameters", "of": {"nucleus": "121Sb"}, "method": {"name": "r²SCAN", "program": "dft", "known_error": "In our tests its isomer shifts missed 16 measured ones by 0.5 mm/s on average, and its quadrupole couplings missed 83 measured ones of various elements, three of them Sb's, by 10% in the median."}, "notes": ["The parameters are for atoms at rest. Velocities are for the γ ray of 37.13 keV. The coupling is eQVzz, for the ground level's tabulated quadrupole moment Q of −543 mb (Stone, IAEA, INDC(NDS)-0833, 2021).", "The isomer shift is against InSb, from the density at the nucleus by a straight line that is fitted to the measured shifts of 16 sites. In our tests that line put InSb itself at +0.47 mm/s, and not at zero. How well it ranks similar crystals hasn't been tested.", "Spin–orbit coupling is left out, which can move the gradients at and beside Hf and Sb. In our tests it moved some heavy elements' by next to nothing, and Bi's in Bi₂Se₃ by over half.", "Where the asymmetry is near 1, the signs and Vzz's axis say little."], "structure": {"cell": {"a": 4.387, "b": 20.223, "c": 3.616}, "sites": [["Hf", "4c", 0, 0.1937, 0.25], ["Nb", "4c", 0, 0.556, 0.25], ["Nb", "4c", 0, 0.9396, 0.25], ["Sb", "4c", 0, 0.3372, 0.25]], "relaxed_in": "r²SCAN", "starting_structure": "a calculated one from the Alexandria database"}, "values": {"sites": {"Sb": {"isomer_shift_mm_per_s": 2.52, "quadrupole_coupling_mm_per_s": 0.95, "Vzz_1e21_V_per_m2": -2.16, "asymmetry": 0.89, "Vzz_axis": "along b (towards a neighbouring Hf)"}}}, "ground_state": {"method": "r²SCAN", "program": "dft", "energy_above_hull_meV_per_atom": 49, "magnetic_order": "none"}, "notes_on_the_results": {"notes": ["By Löwdin's projections, Sb's valence shell holds 1.40 s and 3.63 p electrons, of which the p orbital along the axis of Vzz holds 1.23 electrons, and the two across it 1.20 each on average. These counts move charge from anions to cations, so they compare only between sites with like neighbours, and to about 0.03 electron. In our tests an imbalance of under 0.2 electron followed the gradient poorly. In a few test crystals an s electron was worth about −19 mm/s of shift, and a p electron +1."]}, "run_times": {"this_property": ["r²SCAN single point with electric field gradients, 2 runs (8 atoms): 16 s (1,152 k-points) and 34 s (2,448 k-points) on 16 vCPUs (AMD EPYC).", "r²SCAN single point (8 atoms, 576 k-points): 42 s on 4 vCPUs (AMD EPYC).", "Together these used 16 vCPU-minutes."]}}